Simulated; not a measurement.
{"material": "amorphous Al₄₀Hf₃₇Si₂₃ oxide", "family": "amorphous high-κ oxides", "design": {"base": "Al", "second": "Hf", "second_percent": 37, "third": "Si", "third_percent": 23, "fourth": null, "fourth_percent": 0, "nitrogen": 0}, "nominal_atomic_percent": {"Al": 14.29, "Hf": 13.21, "O": 64.29, "Si": 8.21}, "method": "One cell of this glass, which learned potentials quenched from the melt and DFT then relaxed. One cell's values scatter about the glass's. Springs kept the hot anions from pairing. So fast a quench leaves more disorder than a real glass has, and the composition may really crystallise or unmix. VASP then calculated the cells in r²SCAN+rVV10 at one k-point, without spin. A cell counts as relaxed if no force is over 0.15 eV/Å. A learned potential proposes how the ions follow a strain or a field, and directions in which it slides are pinned. That can leave one cell's modulus a fifth too high. The moduli are Voigt's averages, an upper bound. Neighbours are counted within 1.32 times the cation's usual distance to its three nearest anions, and their means are over the cations. The mean bond length averages each kind of bond's median. The formation energy is from the elements' crystals and molecules, whose runs had their own cutoff and k-meshes, with no correction. The electrons' responses are plain r²SCAN's. The spectrum is of independent electrons on a finer mesh, with the empty bands raised by HSE06's shift. Tauc's line is fitted where α is 30,000 to 200,000 per cm, and no gap is given where it ends well below the cells' lowest transitions. The index is at 633 nm, from ε∞ in a finite field, with that spectrum's dispersion.", "check_against_measurements": {"summary": "Against measurements on dense films and bulk glasses of oxides and oxynitrides, this method's mean error, and its root-mean-square error in a change, were: density 1% low and 5% (45 cases); Young's modulus 18% low and 21% (29 cases); index 1% high and 3% (34 cases); dielectric constant κ 3% low and 37% (76 cases); Tauc gap 13% low and 23% (31 cases, and 1 with no value). Over amorphous materials of all sorts, they were 1% high and 2% for 50 bond lengths, and 1% high and 13% for 53 coordination numbers. No formation energy or thermal conductivity was compared.", "properties": {"density": {"bar": "met", "least_change_taken_as_resolved": "12%"}, "Young's modulus": {"bar": "missed, with an error in a change of 21% (23% among films), against a bar of 11% and 64% for predicting no change", "least_change_taken_as_resolved": "26%"}, "refractive index": {"bar": "missed, with an error in a change of 4.1% among films, against a bar of 3.5% and 19% for predicting no change", "least_change_taken_as_resolved": "7%"}, "dielectric constant κ": {"bar": "missed, with an error in a change of 37% (45% among films), against a bar of 15% and 90% for predicting no change", "least_change_taken_as_resolved": "57%"}, "Tauc gap": {"bar": "missed, with an error in a change of 23%, against a bar of 9% and 39% for predicting no change", "least_change_taken_as_resolved": "26%"}, "mean bond length": {"bar": "missed, with an error in a change of 2.7% among films, against a bar of 2% and 22% for predicting no change", "least_change_taken_as_resolved": "4%"}, "mean coordination number": {"bar": "missed, with an error in a change of 13% (15% among films), against a bar of 10% and 69% for predicting no change", "least_change_taken_as_resolved": "17%"}}}, "atoms_in_the_cell": {"Al": 14, "Hf": 13, "O": 63, "Si": 8}, "density_g_per_cm3": 5.561, "youngs_modulus_gpa": 127.547, "mean_coordination": 5.114, "mean_bond_length_angstrom": 1.92, "formation_energy_ev_per_atom": -3.339, "bulk_modulus_gpa": 107.937, "shear_modulus_gpa": 48.941, "failures": [], "structure_from_the_learned_potential": {"cubic_cell_side_angstrom": 10.572, "positions_angstrom": {"Al": [[5.008, 6.173, 7.794], [3.878, 3.743, 3.454], [6.408, 2.819, 4.015], [7.994, 0.087, 3.998], [10.323, 7.011, 0.554], [2.641, 8.092, 8.403], [7.045, 4.102, 7.023], [8.453, 10.196, 7.198], [7.639, 6.35, 10.095], [0.106, 9.591, 9.544], [5.865, 5.714, 2.334], [5.788, 9.616, 5.913], [1.97, 1.017, 7.505], [5.91, 8.799, 8.743]], "Hf": [[9.95, 7.353, 4.943], [6.239, 0.617, 0.919], [1.26, 3.799, 0.823], [3.114, 0.851, 2.39], [2.436, 6.482, 2.831], [9.144, 1.878, 1.868], [1.98, 5.403, 6.131], [9.371, 2.55, 5.833], [2.443, 8.801, 5.302], [5.166, 8.568, 3.227], [3.98, 3.358, 8.16], [0.277, 9.297, 2.496], [10.067, 4.915, 8.563]], "O": [[0.419, 1.901, 7.071], [3.96, 1.017, 0.533], [6.532, 5.749, 7.113], [4.491, 6.782, 2.394], [2.895, 2.847, 2.332], [8.587, 0.619, 5.588], [0.502, 4.034, 5.28], [6.187, 2.598, 0.317], [9.041, 8.253, 3.252], [5.818, 3.11, 7.814], [8.143, 0.77, 0.56], [2.869, 9.482, 9.56], [2.883, 5.322, 1.146], [5.048, 0.573, 6.152], [2.407, 7.344, 6.731], [1.29, 6.714, 4.623], [2.562, 6.73, 9.548], [6.779, 9.511, 7.351], [4.54, 7.909, 8.014], [1.254, 4.626, 7.784], [2.281, 10.027, 6.852], [6.449, 5.316, 0.761], [2.967, 8.437, 3.285], [6.582, 7.565, 9.647], [6.823, 6.958, 3.113], [0.775, 7.292, 2.003], [0.195, 5.37, 10.555], [3.334, 1.339, 8.674], [5.61, 4.174, 3.119], [9.522, 2.942, 3.778], [9.444, 0.163, 2.979], [7.32, 3.212, 5.432], [1.642, 10.427, 1.753], [9.229, 6.827, 9.116], [4.575, 8.555, 5.201], [10.312, 3.045, 9.47], [4.65, 5.196, 9.313], [2.679, 3.85, 9.834], [6.892, 9.076, 1.767], [5.42, 10.252, 9.706], [4.646, 2.414, 4.408], [0.671, 0.608, 9.094], [0.404, 2.142, 1.313], [8.86, 3.933, 7.207], [9.172, 8.597, 6.438], [9.162, 9.329, 8.636], [3.094, 5.054, 4.231], [3.002, 2.26, 6.473], [9.336, 5.632, 4.115], [0.743, 8.315, 8.47], [8.757, 1.262, 8.0], [0.784, 4.672, 2.631], [0.564, 9.081, 4.513], [8.322, 3.632, 1.437], [10.33, 8.846, 0.48], [6.755, 9.51, 4.444], [7.136, 1.471, 3.1], [4.907, 10.432, 2.481], [3.832, 5.002, 6.932], [8.552, 6.927, 1.046], [7.913, 4.611, 9.595], [2.938, 0.467, 4.452], [10.208, 6.505, 6.89]], "Si": [[10.341, 4.398, 3.858], [7.862, 7.849, 2.224], [10.187, 1.746, 8.549], [3.886, 1.358, 5.436], [7.181, 3.88, 0.33], [9.79, 7.869, 7.868], [3.8, 0.184, 9.738], [3.234, 5.419, 10.11]]}}, "structure_relaxed_by_dft": {"cubic_cell_side_angstrom": 10.548, "positions_angstrom": {"Al": [[4.996, 6.16, 7.744], [3.875, 3.737, 3.445], [6.392, 2.794, 3.998], [7.993, 0.066, 3.979], [10.298, 6.987, 0.553], [2.642, 8.075, 8.385], [7.036, 4.092, 7.002], [8.431, 10.174, 7.181], [7.616, 6.338, 10.078], [0.129, 9.571, 9.536], [5.851, 5.702, 2.338], [5.773, 9.579, 5.898], [1.952, 1.027, 7.5], [5.902, 8.784, 8.724]], "Hf": [[9.912, 7.336, 4.929], [6.233, 0.609, 0.921], [1.277, 3.782, 0.833], [3.09, 0.861, 2.373], [2.421, 6.462, 2.839], [9.132, 1.868, 1.857], [1.959, 5.395, 6.126], [9.348, 2.541, 5.816], [2.434, 8.795, 5.292], [5.145, 8.556, 3.214], [3.958, 3.36, 8.138], [0.309, 9.266, 2.49], [10.054, 4.909, 8.545]], "O": [[0.407, 1.905, 7.063], [3.952, 1.029, 0.534], [6.533, 5.747, 7.084], [4.472, 6.76, 2.41], [2.886, 2.861, 2.311], [8.591, 0.597, 5.568], [0.482, 4.022, 5.274], [6.161, 2.597, 0.332], [9.025, 8.242, 3.24], [5.8, 3.111, 7.793], [8.134, 0.778, 0.533], [2.854, 9.468, 9.543], [2.884, 5.322, 1.154], [5.023, 0.556, 6.14], [2.405, 7.336, 6.716], [1.27, 6.696, 4.613], [2.559, 6.72, 9.532], [6.765, 9.484, 7.332], [4.536, 7.895, 7.991], [1.281, 4.575, 7.783], [2.271, 10.016, 6.843], [6.432, 5.314, 0.761], [2.933, 8.438, 3.265], [6.579, 7.581, 9.661], [6.801, 6.959, 3.106], [0.763, 7.263, 2.004], [0.209, 5.359, 10.53], [3.323, 1.348, 8.655], [5.605, 4.158, 3.112], [9.501, 2.916, 3.76], [9.441, 0.156, 2.958], [7.302, 3.19, 5.419], [1.644, 10.401, 1.701], [9.209, 6.813, 9.099], [4.555, 8.531, 5.182], [10.278, 3.043, 9.461], [4.65, 5.202, 9.277], [2.699, 3.837, 9.831], [6.884, 9.079, 1.759], [5.406, 10.239, 9.669], [4.63, 2.393, 4.384], [0.671, 0.617, 9.082], [0.421, 2.122, 1.313], [8.841, 3.92, 7.195], [9.134, 8.557, 6.429], [9.163, 9.322, 8.616], [3.08, 5.032, 4.237], [2.984, 2.262, 6.45], [9.295, 5.613, 4.101], [0.755, 8.295, 8.459], [8.718, 1.262, 7.978], [0.787, 4.659, 2.63], [0.549, 9.055, 4.516], [8.303, 3.63, 1.448], [10.298, 8.818, 0.485], [6.738, 9.483, 4.427], [7.127, 1.45, 3.082], [4.883, 10.421, 2.48], [3.825, 5.003, 6.902], [8.534, 6.906, 1.045], [7.9, 4.605, 9.576], [2.91, 0.456, 4.433], [10.227, 6.477, 6.887]], "Si": [[10.307, 4.381, 3.844], [7.845, 7.84, 2.211], [10.144, 1.744, 8.541], [3.864, 1.346, 5.421], [7.163, 3.875, 0.334], [9.779, 7.852, 7.855], [3.793, 0.192, 9.718], [3.244, 5.415, 10.097]]}}, "run_times": ["melt and quench on the learned potential PET-MAD-S 1.6 (with VASP's single points, to correct its pressure), 6 runs (98 atoms): 4,872 to 12,192 s each on 4 vCPUs (AMD EPYC).", "r²SCAN+rVV10 relaxation in VASP, 6 runs (98 atoms): 278 to 568 s each on 16 vCPUs (AMD EPYC, Intel Xeon).", "r²SCAN response to a field in VASP, 4 runs (98 atoms): 1,222 to 1,753 s each on 16 vCPUs (AMD EPYC).", "r²SCAN+rVV10 force constants in VASP, 4 runs (98 atoms): 407 to 749 s each on 16 vCPUs (AMD EPYC, Intel Xeon).", "r²SCAN+rVV10 elastic constants in VASP, 6 runs (98 atoms): 652 to 1,143 s each on 16 vCPUs (AMD EPYC, Intel Xeon).", "HSE06 levels in VASP, 4 runs (98 atoms): 112 to 198 s each on 16 vCPUs (AMD EPYC, Intel Xeon).", "r²SCAN optical spectrum in VASP, 4 runs (98 atoms): 483 to 687 s each on 16 vCPUs (AMD EPYC)."]}